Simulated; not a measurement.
{"material": "amorphous SiO₂/largely crystalline HfO₂ with an oxide layer of Th, at 3.6×10¹⁴ cations/cm²", "family": "thinner and thicker dipole layers between amorphous silica and largely crystalline hafnia", "design": {"dopant": "Th", "codopant": null, "share": 50, "cations": 4}, "added_cations_1e14_per_cm2": {"Th": 3.63}, "method": "Learned potentials made this structure. NEP89 quenched the two films, and PET-MAD relaxed them, and then, with every mass set to 25 u, melted the middle of the stack at 5000 K, held it at 3200 K for 4.5 ps, cooled it to 1400 K in 9 ps and then to 100 K, and relaxed it. r²SCAN at 500 eV (PAW, Γ point, dipole correction) then relaxed it for up to 12 steps, towards 0.12 eV/Å. Atoms tagged 0 stayed where the potentials put them, and those tagged 2 moved as one body. The undoped stacks' and crystalline oxides' values were calculated beforehand in the DFT code, with the same PAW files. A threshold shift is the vacuum step of a blank, which is the same stack with a layer of HfO₂, less this stack's. The blank's layer has as many cations as this one. What HSE06 adds to the blank is taken from a blank with eight. No cell was tested for whether bonds still join the silica to the hafnia.", "check_against_measurements": "At this dose the method failed its check. With La, Al and Y, mean shifts from the blank were 0.165 V off, where predicting no shift gives 0.166, though the three came out in the measured order. From the stack with no layer, which wasn't the check's zero, they were 0.05 V off. The measured values were interpolated or scaled from other doses, and the other elements and quantities are unchecked at this one. No measured shift was compared for Th.", "limits": "There is no silicon channel, gate metal or fixed charge, and the layer was put at the interface by hand. The potentials have no explicit long-range electrostatics. PET-MAD's energies favour large dipoles more than r²SCAN's do, so it probably exaggerates differences between layers. The slab's free faces can set its gap. The melt's height is fixed by an assumed volume for each oxide, which the added thickness mostly repeats.", "note": "This is one small glass. Its step scatters from glass to glass by 0.6 to 1.2 V, depending on the layer, so only the mean of many is a prediction. A state's shares are as the DFT code divides it among the atoms, and another division would give other shares.", "zero_of_the_shifts": "The blank only adds HfO₂ to HfO₂, which should shift nothing, yet its vacuum step lies 0.21 ± 0.05 V from that of the stack with no layer, for an unknown cause. So the zero of these shifts is unsure by about that much, and those from the blank were mostly more negative than the measured ones.", "threshold_shift_of_all_cells_V": {"mean": -0.391, "standard_error": 0.071, "cells": 128, "mean_from_the_stack_with_no_layer": -0.178}, "r2SCAN": {"vacuum_step_hafnia_less_silica_eV": -1.638, "slab_gap_eV": 4.27, "highest_filled_state_shares": {"Si": 0.01, "O": 0.91, "Hf": 0.02, "Th": 0.06}, "lowest_empty_state_shares": {"Si": 0.0, "O": 0.39, "Hf": 0.6, "Th": 0.0}, "threshold_shift_V": 0.571, "largest_force_left_eV_per_angstrom": 0.089, "dopants": {"Th": {"effective_coordination_number": 5.43, "oxygen_bond_angstrom": 2.317, "share_of_its_oxygens_on_Si": 0.37, "share_of_its_oxygens_on_Hf": 0.79}}, "Si_O_Si_bridges": 40, "oxygens_on_one_Si": 16, "O_O_bonds": 0}, "structure_from_the_learned_potentials": {"cell_angstrom": [10.5, 10.5, 28.0], "elements": "Si Si Si O O Si O Si O O O O O Si O Si O Si O O O Si O O Si O O O O O Si Si Si O Si Si O Si O O O O Si O Si O O O O O Si Si O O O Si Si O O O Si O O Si O O O O O O O O Hf O O O Hf O O O O O O O O O O O Hf Hf O O O O Hf O Hf Hf Hf Hf Hf O O O O Hf O Hf O Hf Hf O O O O Hf O O Hf O Hf Hf Hf O O Hf Hf O Hf Hf O O O O Hf O O O O O O O O O O O O O O Th O O Th O Th Th", "tags": "100000100111101010100010000011111100110000011010001111111110111101101000122212212212222111111221112121211212122211211122211221112212212111221221111111111111", "positions_angstrom": [[3.616, 6.914, 13.341], [4.351, 6.326, 8.749], [2.448, 8.462, 7.9], [2.838, 4.144, 6.06], [7.627, 9.33, 5.202], [5.653, 1.527, 7.649], [4.963, 1.008, 8.994], [7.677, 0.293, 5.896], [6.146, 0.677, 6.33], [2.43, 6.518, 12.316], [7.678, 3.041, 14.177], [3.975, 6.097, 10.315], [4.308, 8.257, 12.674], [7.079, 5.138, 6.002], [8.748, 1.113, 12.457], [1.261, 4.443, 6.31], [1.551, 6.176, 9.751], [0.442, 7.311, 6.251], [4.366, 9.975, 10.837], [1.574, 8.473, 6.516], [0.241, 3.421, 5.508], [9.214, 2.897, 5.825], [8.278, 6.105, 12.462], [8.537, 1.519, 5.166], [8.112, 7.9, 5.832], [5.745, 7.101, 8.59], [7.882, 7.853, 7.453], [10.353, 6.924, 7.701], [9.722, 5.301, 9.926], [0.172, 2.595, 11.72], [1.271, 9.831, 10.289], [9.719, 1.396, 11.166], [8.949, 6.36, 10.978], [9.94, 7.595, 11.319], [7.291, 6.694, 8.442], [4.309, 4.074, 6.738], [0.388, 10.07, 13.388], [8.419, 1.607, 14.003], [3.362, 9.729, 8.248], [4.557, 2.524, 7.051], [8.149, 4.062, 5.441], [8.451, 0.153, 7.314], [8.473, 1.536, 8.183], [10.389, 10.437, 10.823], [3.738, 0.151, 9.503], [7.405, 5.312, 7.594], [1.29, 8.778, 9.065], [3.285, 7.091, 7.814], [7.002, 2.208, 8.252], [9.685, 7.836, 5.398], [3.44, 9.499, 12.078], [9.497, 4.522, 17.767], [7.77, 6.796, 9.954], [2.816, 7.233, 14.702], [0.532, 4.802, 13.489], [1.151, 3.604, 12.587], [2.95, 3.199, 14.957], [8.962, 1.612, 9.748], [1.957, 2.631, 13.699], [4.376, 4.826, 8.173], [2.519, 5.687, 10.938], [4.841, 5.904, 13.492], [2.183, 4.173, 11.432], [0.339, 5.7, 8.792], [0.984, 4.418, 7.929], [2.248, 0.642, 9.96], [4.488, 3.247, 14.503], [9.368, 2.627, 7.423], [8.186, 7.69, 15.336], [7.318, 6.586, 5.268], [1.026, 5.926, 5.672], [5.529, 4.662, 5.813], [1.392, 9.753, 18.624], [3.884, 6.329, 21.012], [6.371, 1.083, 22.771], [3.884, 9.828, 21.013], [6.514, 2.79, 18.616], [6.414, 6.329, 20.814], [1.167, 6.325, 20.835], [5.698, 6.238, 16.813], [6.37, 4.58, 22.768], [3.572, 1.075, 22.832], [2.504, 1.184, 18.709], [8.811, 8.077, 22.834], [1.126, 4.576, 22.791], [6.371, 8.085, 22.764], [9.141, 2.822, 21.02], [10.179, 3.019, 17.47], [6.599, 9.864, 18.742], [6.071, 2.315, 15.323], [8.123, 9.691, 17.382], [4.904, 0.677, 15.431], [2.581, 2.043, 16.103], [6.413, 9.836, 20.81], [2.423, 6.326, 22.414], [1.805, 6.778, 16.919], [1.524, 6.368, 18.803], [1.068, 6.023, 15.137], [10.258, 1.074, 21.314], [9.108, 1.04, 17.461], [7.664, 9.827, 22.399], [2.676, 8.087, 18.956], [1.168, 9.827, 20.834], [3.546, 10.466, 13.363], [5.494, 4.511, 19.22], [2.423, 2.824, 22.414], [7.026, 8.635, 13.142], [10.256, 4.574, 21.317], [7.927, 4.423, 18.195], [7.664, 6.327, 22.401], [2.423, 9.826, 22.415], [9.14, 9.825, 21.018], [2.372, 4.513, 18.712], [0.0, 0.999, 19.12], [6.416, 2.825, 20.812], [1.366, 2.842, 18.761], [9.588, 1.261, 15.117], [7.799, 1.127, 19.033], [7.664, 2.823, 22.4], [3.571, 8.076, 22.831], [5.002, 4.578, 21.295], [4.041, 0.946, 17.352], [6.561, 6.178, 18.62], [1.168, 2.82, 20.832], [3.886, 2.827, 21.016], [9.369, 8.071, 16.932], [5.555, 9.789, 14.006], [0.103, 7.83, 15.016], [5.001, 8.08, 21.293], [5.004, 1.078, 21.294], [5.26, 1.074, 19.14], [1.127, 8.078, 22.792], [8.81, 4.573, 22.832], [9.941, 5.607, 16.628], [10.257, 8.076, 21.316], [10.369, 4.829, 19.148], [8.207, 7.149, 18.206], [2.632, 9.852, 16.845], [1.128, 1.078, 22.791], [8.814, 1.073, 22.833], [7.51, 2.168, 16.811], [9.141, 6.326, 21.022], [3.57, 4.578, 22.829], [5.592, 7.968, 19.122], [0.09, 9.997, 16.971], [5.092, 2.701, 17.147], [2.399, 4.577, 15.508], [7.104, 0.64, 14.337], [1.999, 9.082, 11.539], [3.996, 7.789, 16.923], [5.359, 8.274, 15.148], [5.151, 9.758, 17.437], [9.324, 8.578, 13.171], [0.099, 8.084, 18.927], [6.758, 6.465, 14.325], [1.391, 0.298, 14.995]]}, "structure_after_r2SCAN": {"cell_angstrom": [10.5, 10.5, 28.0], "elements": "Si Si Si O O Si O Si O O O O O Si O Si O Si O O O Si O O Si O O O O O Si Si Si O Si Si O Si O O O O Si O Si O O O O O Si Si O O O Si Si O O O Si O O Si O O O O O O O O Hf O O O Hf O O O O O O O O O O O Hf Hf O O O O Hf O Hf Hf Hf Hf Hf O O O O Hf O Hf O Hf Hf O O O O Hf O O Hf O Hf Hf Hf O O Hf Hf O Hf Hf O O O O Hf O O O O O O O O O O O O O O Th O O Th O Th Th", "tags": "100000100111101010100010000011111100110000011010001111111110111101101000122212212212222111111221112121211212122211211122211221112212212111221221111111111111", "positions_angstrom": [[3.848, 6.566, 13.224], [4.351, 6.326, 8.749], [2.448, 8.462, 7.9], [2.838, 4.144, 6.06], [7.627, 9.33, 5.202], [5.653, 1.527, 7.649], [4.984, 0.989, 9.005], [7.677, 0.293, 5.896], [6.146, 0.677, 6.33], [2.51, 6.234, 12.359], [7.914, 2.676, 14.241], [3.964, 6.072, 10.3], [4.515, 7.896, 12.497], [7.079, 5.138, 6.002], [8.93, 0.966, 12.4], [1.261, 4.443, 6.31], [1.511, 6.088, 9.8], [0.442, 7.311, 6.251], [4.523, 9.741, 10.758], [1.574, 8.473, 6.516], [0.241, 3.421, 5.508], [9.214, 2.897, 5.825], [8.395, 5.697, 12.35], [8.537, 1.519, 5.166], [8.112, 7.9, 5.832], [5.745, 7.101, 8.59], [7.882, 7.853, 7.453], [10.353, 6.924, 7.701], [9.674, 5.136, 9.78], [0.36, 2.377, 11.539], [1.378, 9.68, 10.329], [9.83, 1.221, 11.084], [8.957, 6.135, 10.886], [9.983, 7.336, 11.229], [7.291, 6.694, 8.442], [4.309, 4.074, 6.738], [0.527, 9.699, 13.291], [8.655, 1.242, 13.98], [3.362, 9.729, 8.248], [4.557, 2.524, 7.051], [8.149, 4.062, 5.441], [8.451, 0.153, 7.314], [8.473, 1.536, 8.183], [10.467, 10.257, 10.76], [3.828, 0.058, 9.534], [7.405, 5.312, 7.594], [1.308, 8.707, 9.053], [3.285, 7.091, 7.814], [7.002, 2.208, 8.252], [9.685, 7.836, 5.398], [3.621, 9.161, 11.972], [9.849, 3.95, 17.612], [7.761, 6.712, 9.958], [3.135, 6.887, 14.633], [0.726, 4.412, 13.406], [1.374, 3.284, 12.438], [3.186, 2.701, 14.753], [8.997, 1.489, 9.724], [2.236, 2.264, 13.44], [4.376, 4.826, 8.173], [2.543, 5.53, 10.893], [5.024, 5.5, 13.281], [2.334, 3.969, 11.278], [0.332, 5.675, 8.768], [0.984, 4.418, 7.929], [2.372, 0.5, 10.12], [4.746, 2.741, 14.353], [9.368, 2.627, 7.423], [8.486, 7.093, 15.211], [7.318, 6.586, 5.268], [1.026, 5.926, 5.672], [5.529, 4.662, 5.813], [1.728, 9.178, 18.493], [4.271, 5.725, 20.853], [6.758, 0.478, 22.612], [4.271, 9.224, 20.855], [6.843, 2.198, 18.476], [6.8, 5.725, 20.656], [1.553, 5.721, 20.677], [6.07, 5.668, 16.628], [6.757, 3.976, 22.61], [3.958, 0.471, 22.673], [2.838, 0.619, 18.568], [9.198, 7.472, 22.676], [1.512, 3.971, 22.633], [6.758, 7.481, 22.606], [9.527, 2.218, 20.861], [10.5, 2.447, 17.304], [6.955, 9.282, 18.583], [6.289, 1.835, 15.232], [8.439, 9.134, 17.193], [5.174, 0.16, 15.32], [2.828, 1.516, 15.889], [6.8, 9.232, 20.652], [2.809, 5.722, 22.256], [2.209, 6.219, 16.783], [1.83, 5.774, 18.63], [1.402, 5.587, 14.991], [10.645, 0.469, 21.156], [9.428, 0.488, 17.314], [8.05, 9.223, 22.24], [3.007, 7.489, 18.827], [1.554, 9.223, 20.675], [3.709, 10.024, 13.328], [5.852, 3.925, 19.069], [2.809, 2.22, 22.256], [7.264, 8.21, 13.048], [10.642, 3.969, 21.158], [8.275, 3.853, 18.019], [8.05, 5.722, 22.243], [2.809, 9.222, 22.257], [9.527, 9.22, 20.859], [2.705, 3.929, 18.535], [0.351, 0.423, 18.98], [6.802, 2.221, 20.653], [1.7, 2.266, 18.59], [9.801, 0.775, 15.062], [8.152, 0.528, 18.908], [8.05, 2.219, 22.242], [3.958, 7.472, 22.672], [5.389, 3.974, 21.137], [4.365, 0.386, 17.223], [6.913, 5.587, 18.456], [1.555, 2.216, 20.674], [4.273, 2.223, 20.857], [9.682, 7.529, 16.812], [5.808, 9.311, 13.879], [0.442, 7.43, 14.978], [5.388, 7.476, 21.134], [5.39, 0.474, 21.136], [5.613, 0.482, 18.992], [1.514, 7.473, 22.633], [9.196, 3.969, 22.674], [10.335, 5.086, 16.539], [10.643, 7.472, 21.158], [10.715, 4.214, 19.006], [8.537, 6.604, 18.103], [2.974, 9.275, 16.742], [1.514, 0.474, 22.633], [9.2, 0.468, 22.675], [7.757, 1.556, 16.713], [9.528, 5.721, 20.864], [3.956, 3.973, 22.671], [5.92, 7.368, 18.95], [0.416, 9.45, 16.86], [5.352, 2.169, 17.048], [2.694, 4.105, 15.308], [7.34, 0.237, 14.188], [2.16, 8.788, 11.451], [4.336, 7.256, 16.825], [5.621, 7.763, 14.989], [5.504, 9.207, 17.288], [9.504, 8.147, 13.178], [0.432, 7.502, 18.775], [6.96, 5.896, 14.238], [1.688, -0.341, 14.896]]}, "run_times": ["melt and quench of 2 cells with the learned potential PET-MAD, 64 runs (156 atoms): 2,173 to 4,870 s each on 4 vCPUs (AMD EPYC, Intel Xeon).", "r²SCAN relaxation, 128 runs (156 atoms): 116 to 802 s each on 16 vCPUs (AMD EPYC, Intel Xeon).", "HSE06 single point, 4 runs (156 atoms): 356 to 681 s each on 16 vCPUs (AMD EPYC, Intel Xeon)."]}